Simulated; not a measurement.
{"material": "P6₃/mmc AuSn(0001) on Pnma NiSi(111)", "family": "joints between two conductors", "design": {"substrate": "NiSi", "film": "AuSn", "fit": 1}, "method": "One abrupt interface between two stoichiometric slabs in vacuum, at 0 K, with the film strained to the substrate. Indices are on the axes of each space group's standard setting. Each crystal was relaxed beforehand in r²SCAN+rVV10 in VASP. The learned potential PET-MAD ranked its faces and endings, and with D3 chose the arrangement, and but for magnetic metals and some other magnets set the film's thinning and inner displacements and each slab's far face, which DFT holds as they are. r²SCAN+rVV10 in our DFT code (PAW, 480 eV, dipole correction) relaxed up to 6 Å on each side of the interface, and the same atoms of each slab alone, for up to three pairs of endings. The values are those of the pair with the highest work of separation less the cost of its two cuts, which is the potential's less what the bare slabs gain in DFT.", "check_against_measurements": {"summary": "The works were compared with published values for 30 pairs. The 6 pairs of solid elements, whose values rest on estimated surface energies, were 0.27 J/m² off (root mean square), but the 24 of a metal on a carbide, nitride or boride, mostly measured as liquid drops and then raised by 28% (the median by which the solid metals' calculated surface energies exceed their liquids' measured surface tensions), were 1.3 J/m² too high on average, and their differences hardly beat predicting none (1.15 against 1.26 J/m²). The work functions of 41 faces, nearly all of elements, were 0.31 eV off, and 0.11 eV too low on average. Works between other compounds, and the distance, are unchecked. About a fifth of the library was added after this comparison: most of its magnets, ordered alloys and semimetals, every crystal of over 24 atoms, and those with Pr, Nd or a noble gas.", "properties": {"work of separation": {"bar": "missed, with an error in a change of 1.18 J/m², against a bar of 0.45 and 1.44 for predicting no change", "least_change_taken_as_resolved": "1.45 J/m²"}, "contact potential": {"bar": "missed, with an error in a change of 0.41 eV, against a bar of 0.30 and 0.82 for predicting no change", "least_change_taken_as_resolved": "0.45 eV"}}}, "warnings": ["Nothing tests how far the two crystals would react in time, or whether this interface could be grown. Other faces, endings or oxygen contents can give very different values."], "caution": "Some of these results are doubtful; see the notes after them.", "substrate": {"formula": "NiSi", "space_group": "Pnma", "lattice_lengths_A": [5.109, 3.329, 5.567], "face": "(111)", "cells_in_the_ending": 1, "outer_planes_before_relaxing": "Ni₂, NiSi at 1.1 Å, NiSi₂ at 1.4 Å, Si at 1.8 Å", "on_the_relaxed_bare_face": "each element's outermost atom lies at a depth of 0.0 Å for Ni and 0.7 Å for Si", "bare_work_function_eV": 4.51}, "film": {"formula": "AuSn", "space_group": "P6_3/mmc", "lattice_lengths_A": [4.334, 4.334, 5.586], "face": "(0001)", "cells_in_the_ending": 1, "outer_planes_before_relaxing": "Au, Sn at 1.4 Å, Au at 2.8 Å", "on_the_relaxed_bare_face": "each element's outermost atom lies at a depth of 0.0 Å for Au and 1.2 Å for Sn", "note": "The lattice lengths are the unstrained crystal's, and the bare levels the strained film's.", "bare_work_function_eV": 4.29}, "fit": "7 cells of AuSn(0001) on 3 of NiSi(111), with [1-100] along [10-1], in 113.9 Å² and 190 atoms; the film is strained by +3.3% and −3.2% in the plane and +0.4% along its normal", "values": {"work_of_separation_J_per_m2": 2.14, "shortest_distance_across_A": 2.42, "contact_potential_eV": -0.21}, "standard_errors": {}, "definitions": {"work_of_separation_J_per_m2": "The energy to part the interface into two relaxed slabs, with the film still strained.", "shortest_distance_across_A": "The shortest distance between an atom of the substrate and one of the film.", "contact_potential_eV": "The film's work function less the substrate's, on the bare faces that join."}, "search": ["the learned potential PET-MAD, with D3's dispersion, relaxed 96 placings of 6 pairs of endings, and has a work of separation of 2.38 J/m² for this one", "NiSi ends, before relaxing and in one cell of its face, in Ni₂, NiSi at 1.1 Å, NiSi₂ at 1.4 Å, Si at 1.8 Å", "AuSn ends, before relaxing and in one cell of its face, in Au, Sn at 1.4 Å, Au at 2.8 Å"], "other_endings": ["in the same DFT with NiSi ending in Ni, NiSi at 0.8 Å, NiSi₂ at 1.2 Å, Si at 1.5 Å (the cut goes through a plane of Ni₂, and leaves it partly filled, with Ni), which ranks 0.20 J/m² behind: contact potential −0.48 eV and work of separation 1.84 J/m², with a bare work function of 4.77 eV for NiSi and Au–Si nearest across (its joined cell's furthest atom, of Au, moved 1.25 Å; less sure, for a rearranged joined cell and a rearranged bare slab)", "in the same DFT with NiSi ending in NiSi, NiSi₂ at 0.4 Å, Si at 0.8 Å, Ni₂ at 1.6 Å, which ranks 0.35 J/m² behind: contact potential −0.53 eV and work of separation 1.79 J/m², with a bare work function of 4.82 eV for NiSi and Au–Si nearest across (its joined cell's furthest atom, of Au, moved 1.34 Å; less sure, for a rearranged joined cell and a rearranged bare slab)"], "bonding": "shortest distance across 2.42 Å (Au–Si, the film's atom first); contacts within 1.17 times their covalent radii and 0.7 Å of both atoms' shortest: Au–Si 9.7 per nm² at 2.42–2.87 Å, Sn–Ni 6.1 per nm² at 2.53–2.95 Å, Au–Ni 15.8 per nm² at 2.56–2.91 Å", "structure": {"cell_A": [[4.281, 6.226, 0.0], [-14.012, 6.226, 0.0], [0.0, 0.0, 38.4]], "symbols": "Si Ni Si Si Ni Si Ni Ni Si Ni Si Si Ni Si Ni Ni Si Ni Si Si Ni Si Ni Ni Si Ni Si Si Ni Si Ni Ni Si Ni Si Si Ni Si Ni Ni Si Ni Si Si Ni Si Ni Ni Si Ni Si Si Ni Si Ni Ni Si Ni Si Si Ni Si Ni Ni Si Ni Si Si Ni Si Ni Ni Si Ni Si Si Ni Si Ni Ni Si Ni Si Si Ni Si Ni Ni Si Ni Si Si Ni Si Ni Ni Si Ni Si Si Ni Si Ni Ni Si Ni Si Si Ni Si Ni Ni Si Ni Si Si Ni Si Ni Ni Sn Au Sn Au Sn Au Sn Au Sn Au Sn Au Sn Au Sn Au Sn Au Sn Au Sn Au Sn Au Sn Au Sn Au Sn Au Sn Au Sn Au Sn Au Sn Au Sn Au Sn Au Sn Au Sn Au Sn Au Sn Au Sn Au Sn Au Sn Au Sn Au Sn Au Sn Au Sn Au Sn Au Sn Au Sn Au", "substrate_atoms": 120, "positions_from_the_learned_potential_A": [[-4.83, 8.93, 6.77], [-3.2, 7.37, 6.96], [-10.89, 5.72, 6.94], [-7.13, 6.46, 6.95], [-8.67, 4.87, 7.21], [-8.64, 9.66, 7.34], [-6.49, 9.94, 8.08], [-5.53, 7.45, 8.4], [-3.27, 7.8, 9.14], [-7.67, 6.25, 9.31], [-9.07, 4.47, 9.46], [-11.51, 5.46, 9.49], [-8.64, 9.94, 9.71], [-6.93, 8.42, 9.85], [-4.7, 8.72, 10.63], [-3.73, 6.23, 10.86], [-7.58, 6.54, 11.59], [-7.69, 11.24, 11.8], [-7.28, 3.25, 11.94], [-5.44, 10.48, 12.0], [-6.85, 8.71, 12.15], [-5.14, 7.18, 12.36], [-2.89, 7.48, 13.07], [-8.01, 5.0, 13.33], [-11.87, 5.32, 14.07], [-5.9, 10.01, 14.26], [-7.31, 8.25, 14.45], [-3.65, 9.22, 14.44], [-5.06, 7.47, 14.63], [-9.42, 5.96, 14.79], [-7.17, 6.28, 15.6], [-8.09, 10.02, 15.78], [-5.85, 10.37, 16.52], [-4.09, 8.86, 16.66], [-5.53, 7.15, 17.01], [-7.96, 8.09, 17.04], [-9.42, 6.35, 16.98], [-7.75, 4.76, 17.31], [-7.44, 11.27, 17.88], [-6.21, 8.92, 18.21], [-10.93, 8.93, 6.77], [-9.3, 7.37, 6.96], [1.3, 5.72, 6.94], [-13.23, 6.46, 6.95], [-10.49, 11.09, 7.21], [-0.73, 3.43, 7.34], [1.43, 3.71, 8.08], [-11.62, 7.45, 8.4], [-9.37, 7.8, 9.14], [-13.77, 6.25, 9.31], [-10.89, 10.7, 9.46], [0.68, 5.46, 9.49], [-0.72, 3.72, 9.71], [0.98, 2.19, 9.85], [-10.79, 8.72, 10.63], [-9.83, 6.23, 10.86], [-13.68, 6.54, 11.59], [0.23, 5.01, 11.8], [-9.1, 9.47, 11.94], [2.48, 4.25, 12.0], [1.07, 2.49, 12.15], [-11.24, 7.18, 12.36], [-8.99, 7.49, 13.07], [-9.83, 11.22, 13.34], [0.31, 5.32, 14.08], [2.02, 3.78, 14.27], [0.62, 2.02, 14.41], [-9.76, 9.22, 14.49], [-11.15, 7.46, 14.65], [2.76, 5.94, 14.79], [-13.27, 6.28, 15.59], [-0.18, 3.79, 15.77], [2.09, 4.11, 16.56], [-10.18, 8.82, 16.77], [-11.63, 7.1, 17.08], [-0.03, 1.82, 16.89], [2.75, 6.34, 16.98], [-9.57, 11.01, 17.26], [0.58, 5.03, 17.9], [1.57, 2.64, 18.22], [-3.02, 2.71, 6.77], [-1.38, 1.14, 6.96], [-4.79, 5.72, 6.94], [-1.04, 6.46, 6.95], [-2.57, 4.87, 7.21], [-6.82, 3.43, 7.34], [-4.67, 3.71, 8.08], [0.57, 7.45, 8.4], [-1.45, 1.58, 9.14], [-1.58, 6.25, 9.31], [-2.97, 4.47, 9.46], [-5.42, 5.46, 9.49], [-6.82, 3.72, 9.71], [-0.83, 8.42, 9.85], [-2.88, 2.49, 10.63], [2.37, 6.23, 10.86], [-1.48, 6.54, 11.59], [-5.87, 5.01, 11.8], [-1.18, 3.25, 11.94], [-3.62, 4.25, 12.0], [-5.03, 2.49, 12.15], [0.96, 7.18, 12.36], [-1.09, 1.26, 13.07], [-1.92, 4.99, 13.35], [-5.79, 5.32, 14.08], [-4.08, 3.78, 14.26], [-1.19, 8.24, 14.43], [-1.86, 2.99, 14.5], [1.04, 7.45, 14.67], [-3.34, 5.95, 14.8], [-1.09, 6.27, 15.6], [-6.26, 3.78, 15.77], [-4.0, 4.11, 16.53], [-2.26, 2.61, 16.81], [0.55, 7.12, 17.08], [-1.91, 8.06, 16.97], [-3.35, 6.32, 17.01], [-1.59, 4.76, 17.33], [-5.59, 5.08, 17.81], [-4.58, 2.73, 18.22], [-6.5, 4.77, 31.63], [-7.42, 7.11, 30.44], [-8.77, 5.0, 28.99], [-7.39, 7.11, 27.56], [-6.48, 4.77, 26.15], [-7.4, 7.11, 24.75], [-8.78, 5.0, 23.37], [-7.4, 7.04, 22.03], [-6.14, 4.13, 20.11], [-7.21, 6.66, 19.26], [-3.11, 2.1, 31.63], [-4.03, 4.44, 30.44], [-1.1, 8.56, 28.99], [-4.0, 4.44, 27.56], [-3.08, 2.1, 26.15], [-4.01, 4.44, 24.75], [-1.12, 8.51, 23.44], [-4.01, 4.16, 21.96], [-3.26, 1.95, 20.43], [-3.23, 4.72, 19.24], [-2.67, 6.55, 31.63], [-3.58, 8.89, 30.44], [-4.93, 6.78, 28.99], [-3.56, 8.89, 27.56], [-2.64, 6.55, 26.15], [-3.56, 8.89, 24.75], [-4.93, 6.75, 23.44], [-3.62, 9.07, 21.86], [-2.74, 6.52, 21.31], [-3.75, 8.01, 19.14], [-9.45, 11.88, 31.63], [-0.64, 1.77, 30.44], [2.3, 5.89, 28.99], [-0.61, 1.77, 27.56], [-9.42, 11.88, 26.15], [-0.62, 1.77, 24.75], [2.4, 5.94, 23.3], [-0.41, 1.89, 21.86], [-13.05, 6.02, 19.93], [-0.88, 1.73, 19.17], [0.72, 3.88, 31.63], [-0.19, 6.22, 30.44], [-1.54, 4.11, 28.99], [-0.16, 6.22, 27.56], [0.75, 3.88, 26.15], [-0.17, 6.22, 24.75], [-1.49, 4.07, 23.39], [-0.04, 6.1, 21.95], [0.87, 4.02, 20.34], [-1.04, 6.6, 19.2], [-6.06, 9.22, 31.63], [-11.26, 5.33, 30.44], [-8.33, 9.45, 28.99], [-11.23, 5.33, 27.56], [-6.03, 9.22, 26.15], [-11.24, 5.33, 24.75], [-8.32, 9.51, 23.35], [-11.22, 5.4, 21.88], [-6.17, 9.1, 20.74], [-9.51, 5.0, 19.26], [-9.9, 7.44, 31.63], [-10.81, 9.78, 30.44], [-12.16, 7.67, 28.99], [-10.78, 9.77, 27.56], [-9.87, 7.44, 26.15], [-10.79, 9.78, 24.75], [-12.13, 7.67, 23.4], [-10.82, 9.81, 21.96], [-9.76, 7.46, 20.61], [-10.25, 9.91, 19.32]], "relaxed_positions_A": [[-4.83, 8.93, 6.77], [-3.2, 7.37, 6.96], [-10.89, 5.72, 6.94], [-7.13, 6.46, 6.95], [-8.67, 4.87, 7.21], [-8.64, 9.66, 7.34], [-6.49, 9.94, 8.08], [-5.53, 7.45, 8.4], [-3.27, 7.8, 9.14], [-7.67, 6.25, 9.31], [-9.07, 4.47, 9.46], [-11.51, 5.46, 9.49], [-8.64, 9.94, 9.71], [-6.93, 8.42, 9.85], [-4.7, 8.72, 10.63], [-3.73, 6.23, 10.86], [-7.58, 6.54, 11.59], [-7.69, 11.24, 11.8], [-7.28, 3.25, 11.94], [-5.44, 10.48, 12.0], [-6.85, 8.71, 12.15], [-5.14, 7.18, 12.36], [-2.89, 7.48, 13.07], [-8.0, 5.01, 13.34], [-11.87, 5.32, 14.09], [-5.91, 10.0, 14.25], [-7.31, 8.23, 14.47], [-3.65, 9.23, 14.46], [-5.06, 7.48, 14.64], [-9.4, 5.96, 14.82], [-7.14, 6.28, 15.65], [-8.08, 10.0, 15.79], [-5.84, 10.37, 16.52], [-4.06, 8.86, 16.69], [-5.48, 7.14, 17.03], [-7.94, 8.1, 17.1], [-9.38, 6.34, 16.99], [-7.76, 4.73, 17.35], [-7.45, 11.21, 17.89], [-6.12, 8.92, 18.22], [-10.93, 8.93, 6.77], [-9.3, 7.37, 6.96], [1.3, 5.72, 6.94], [-13.23, 6.46, 6.95], [-10.49, 11.09, 7.21], [-0.73, 3.43, 7.34], [1.43, 3.71, 8.08], [-11.62, 7.45, 8.4], [-9.37, 7.8, 9.14], [-13.77, 6.25, 9.31], [-10.89, 10.7, 9.46], [0.68, 5.46, 9.49], [-0.72, 3.72, 9.71], [0.98, 2.19, 9.85], [-10.79, 8.72, 10.63], [-9.83, 6.23, 10.86], [-13.68, 6.54, 11.59], [0.23, 5.01, 11.8], [-9.1, 9.47, 11.94], [2.48, 4.25, 12.0], [1.07, 2.49, 12.15], [-11.24, 7.18, 12.36], [-8.99, 7.48, 13.08], [-9.83, 11.23, 13.34], [0.31, 5.32, 14.1], [2.02, 3.77, 14.27], [0.61, 2.02, 14.42], [-9.76, 9.23, 14.49], [-11.14, 7.46, 14.67], [2.77, 5.95, 14.8], [-13.27, 6.27, 15.59], [-0.17, 3.78, 15.79], [2.09, 4.09, 16.56], [-10.18, 8.81, 16.78], [-11.6, 7.05, 17.09], [-0.01, 1.8, 16.9], [2.77, 6.32, 17.0], [-9.57, 10.97, 17.27], [0.6, 4.97, 17.93], [1.6, 2.6, 18.23], [-3.02, 2.71, 6.77], [-1.38, 1.14, 6.96], [-4.79, 5.72, 6.94], [-1.04, 6.46, 6.95], [-2.57, 4.87, 7.21], [-6.82, 3.43, 7.34], [-4.67, 3.71, 8.08], [0.57, 7.45, 8.4], [-1.45, 1.58, 9.14], [-1.58, 6.25, 9.31], [-2.97, 4.47, 9.46], [-5.42, 5.46, 9.49], [-6.82, 3.72, 9.71], [-0.83, 8.42, 9.85], [-2.88, 2.49, 10.63], [2.37, 6.23, 10.86], [-1.48, 6.54, 11.59], [-5.87, 5.01, 11.8], [-1.18, 3.25, 11.94], [-3.62, 4.25, 12.0], [-5.03, 2.49, 12.15], [0.96, 7.18, 12.36], [-1.09, 1.25, 13.07], [-1.92, 5.0, 13.35], [-5.77, 5.33, 14.09], [-4.08, 3.78, 14.29], [-1.2, 8.24, 14.44], [-1.86, 2.99, 14.51], [1.04, 7.46, 14.68], [-3.33, 5.96, 14.84], [-1.09, 6.27, 15.62], [-6.25, 3.78, 15.78], [-3.99, 4.11, 16.58], [-2.24, 2.59, 16.82], [0.57, 7.08, 17.12], [-1.87, 8.06, 16.99], [-3.31, 6.32, 17.04], [-1.58, 4.73, 17.39], [-5.6, 5.08, 17.83], [-4.53, 2.69, 18.26], [-6.5, 4.8, 31.66], [-7.42, 7.14, 30.46], [-8.77, 5.03, 29.01], [-7.39, 7.14, 27.58], [-6.47, 4.8, 26.18], [-7.39, 7.14, 24.77], [-8.76, 5.05, 23.38], [-7.35, 7.08, 22.03], [-6.14, 4.24, 20.18], [-7.22, 6.7, 19.27], [-3.11, 2.13, 31.66], [-4.02, 4.47, 30.46], [-1.09, 8.59, 29.01], [-4.0, 4.47, 27.58], [-3.08, 2.13, 26.18], [-4.0, 4.47, 24.77], [-1.09, 8.54, 23.49], [-4.01, 4.19, 21.99], [-3.21, 1.98, 20.47], [-3.26, 4.74, 19.29], [-2.66, 6.58, 31.66], [-3.58, 8.92, 30.46], [-4.93, 6.81, 29.01], [-3.55, 8.92, 27.58], [-2.64, 6.58, 26.18], [-3.56, 8.92, 24.77], [-4.91, 6.8, 23.45], [-3.57, 9.09, 21.9], [-2.7, 6.54, 21.33], [-3.47, 8.14, 19.14], [-9.45, 11.91, 31.66], [-0.63, 1.8, 30.46], [2.3, 5.92, 29.01], [-0.6, 1.8, 27.58], [-9.42, 11.91, 26.18], [-0.61, 1.8, 24.77], [2.43, 5.97, 23.28], [-0.49, 1.96, 21.87], [-13.04, 6.02, 19.94], [-0.86, 1.7, 19.17], [0.73, 3.91, 31.66], [-0.19, 6.25, 30.46], [-1.54, 4.14, 29.01], [-0.16, 6.25, 27.58], [0.76, 3.91, 26.18], [-0.17, 6.25, 24.77], [-1.48, 4.12, 23.42], [-0.0, 6.12, 21.98], [0.88, 4.01, 20.37], [-0.93, 6.51, 19.28], [-6.06, 9.25, 31.66], [-11.25, 5.36, 30.46], [-8.32, 9.48, 29.01], [-11.22, 5.36, 27.58], [-6.03, 9.25, 26.18], [-11.23, 5.36, 24.77], [-8.28, 9.54, 23.35], [-11.21, 5.42, 21.89], [-6.08, 9.09, 20.74], [-9.55, 5.06, 19.29], [-9.89, 7.47, 31.66], [-10.81, 9.81, 30.46], [-12.16, 7.7, 29.01], [-10.78, 9.81, 27.58], [-9.86, 7.47, 26.18], [-10.79, 9.81, 24.77], [-12.13, 7.71, 23.37], [-10.77, 9.85, 21.97], [-9.73, 7.48, 20.62], [-10.25, 9.86, 19.32]], "largest_force_eV_per_A": 0.047}, "notes_on_the_results": {"warnings": ["The joined cell has rearranged, moving an atom of Au in AuSn by 1.7 Å, and another search could end elsewhere.", "Alone, the slab of AuSn has rearranged, moving an atom of Au by 3.2 Å. Its bare levels are that slab's, and the work is measured against it."]}, "run_times": ["structure search with the learned potential PET-MAD and D3 (190 atoms): 584 s on 16 vCPUs (AMD EPYC).", "r²SCAN+rVV10 relaxation of a slab in our DFT code, 7 runs (70 to 190 atoms): 141 to 737 s each on 16 vCPUs (AMD EPYC).", "r²SCAN+rVV10 single point of a slab in our DFT code, 7 runs (70 to 190 atoms): 73 to 590 s each on 16 vCPUs (AMD EPYC, Intel Xeon)."]}